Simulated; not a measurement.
{"formula": "Sr3Ti2VO9", "space_group": "C2/m", "property": "effective masses", "method": {"name": "r²SCAN+U without spin–orbit coupling or phonons, as the bare bands' conductivity masses, averaged over each edge's carriers at 300 K", "program": "The DFT code and BoltzTraP2 26.3.1"}, "notes": ["A carrier's mass is the harmonic mean over directions.", "The distance to the next band is the least at one k-point, among the states within 0.1 eV of the edge.", "The masses are averaged over magnetic domains.", "The moments are held in their order, which a real crystal may have lost at 300 K. Another order, even of nearly the same energy, can halve or double a heavy mass.", "Values are capped at 50 mₑ. A heavier mass is only rough, and the interpolation's noise can make it far too light.", "These masses can depend strongly on the U, and with the same U two codes differed by a quarter in one of our tests. Real carriers in such a crystal may hop as small polarons, which are left out.", "The remaining notes are on the crystal's structure and ground state.", "r²SCAN+U can choose the wrong magnetic order, or give one to a crystal that really has none.", "A U can give moments to a compound with one d electron that really has none, as it does the metal SrVO₃, and VO₂, whose ions really pair.", "With a U, an order of the d orbitals can distort a crystal far more than it really does."], "caution": "Some of these results are doubtful; see the notes after them.", "values": {"electron_mass_mₑ": 0.85, "electron_masses_by_direction_mₑ": {"at 2° from [101]": 0.55, "across that direction": 1.2}, "electron_density_of_states_mass_mₑ": 2.0, "effective_density_of_conduction_states_at_300_K_per_cm3": 6.9e+19, "distance_to_the_next_conduction_band_of_its_spin_eV": 0.04, "hole_mass_mₑ": 3.2, "hole_masses_by_direction_mₑ": {"at 18° from [10−1]": 2.0, "along b": 2.3, "along [101]": "over 50"}, "hole_density_of_states_mass_mₑ": 5.0, "effective_density_of_valence_states_at_300_K_per_cm3": 2.8e+20, "distance_to_the_next_valence_band_of_its_spin_eV": 0.94}, "structure": {"cell": {"a": 9.503, "b": 5.532, "c": 6.745, "beta": 90.78}, "sites": [["Sr", "2a", 0, 0, 0], ["Sr", "4i", 0.3334, 0, 0.334], ["Ti", "4i", 0.3347, 0, 0.8319], ["V", "2c", 0, 0, 0.5], ["O", "2b", 0, 0.5, 0], ["O", "4e", 0.25, 0.25, 0], ["O", "4i", 0.1558, 0, 0.6672], ["O", "8j", 0.089, 0.2518, 0.3361]], "relaxed_in": "r²SCAN+U (U = 1.4 eV on Ti and 1 eV on V)", "starting_structure": "a calculated one from the Alexandria database"}, "ground_state": {"method": "r²SCAN+U", "program": "dft", "energy_above_hull_meV_per_atom": 3, "magnetic_order": "antiferromagnetic"}, "notes_on_the_results": {"notes": ["Holes: 2.01 mₑ at 18° from [10−1], 2.28 along b and 92 along [101], with a harmonic mean of 3.17. Their density-of-states mass, with all bands and valleys, is 5.04 mₑ. At the edge's own wavevector, the next band of its spin lies 1.31 eV lower. Among the states within 0.1 eV of the edge, that vertical distance falls to about 0.94 eV.", "The gap of these bands, 0.77 eV, is well under HSE06's, 2.14, but HSE06 can overstate the gaps of such compounds, so either may be the nearer.", "The magnetic cell is twice as large as the crystal's primitive cell. That folds the bands, so the next band can be the same one, brought from another wavevector.", "The remaining notes are on the crystal's structure and ground state.", "The crystal's relaxation began in space group P-3m1 with 15 atoms in the primitive cell, and didn't keep that symmetry."], "on_the_method": {"known_error": "We have no test on magnets or on bands as narrow as its holes', whose masses depend strongly on the functional and the U, and whose real carriers often hop as small polarons."}}, "run_times": {"this_property": ["r²SCAN+U single point with band energies, 5 runs (30 atoms, 128 k-points, spin-polarised): from 69 s (bands at 101 k-points) to 2.2 min (bands at 320 k-points) on 16 vCPUs (AMD EPYC), summing to 8.1 min.", "BoltzTraP2, band interpolation and Boltzmann transport (30 atoms, 8 bands, 623 irreducible k-points): 9 s on 4 vCPUs (Intel Xeon).", "Together these used 2.2 vCPU-hours."]}}